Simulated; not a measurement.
{"material": "amorphous B₀.₈Ge₀.₂O₁.₃₇N₀.₁₅ on InGaAs₂", "family": "amorphous insulators on silicon, germanium and other cubic channels", "design": {"channel": "InGaAs2", "host": "B", "guest": "Ge", "share": 0.2, "nitrogen": 0.1}, "what": "one periodic stack of amorphous B₀.₈Ge₀.₂O₁.₃₇N₀.₁₅ and InGaAs₂(001), with two interfaces", "formula": "Ga24In24As40B56Ge14N12O106", "method": "A stack is periodic, with two abrupt interfaces on InGaAs₂(001), and has no native oxide, interlayer, hydrogen or fixed charge. Both of the channel's faces end in Ga and In. The insulator has just enough extra anions to take the electrons of the faces' cut bonds. The channel is an unstrained, ordered cell of eight atoms, and not a random alloy. The insulator was melted and quenched between the faces by the learned potential PET-MAD, with every mass set to 25 u, under restraints that keep the channel whole, its back bonds free of anions, the anions apart and the film unpolarised. Then r²SCAN relaxed it for up to about eight steps at one k-point, with the channel's inner planes held, and lined up the two sides by the potentials at their atoms. The insulator's edges are medians over 6 cells of the glass alone, which PET-MAD quenched and r²SCAN relaxed. They are from PBE0 with 1/ε∞ of exact exchange, in one snapshot of PET-MAD's zero-point and 300 K vibrations. The channel's edges are HSE06's at r²SCAN's lattice, with the valence edge raised as spin–orbit coupling raises r²SCAN's. The code is our DFT code, but for the channel's lattice and spin–orbit shift and the glass's ε∞, which are VASP's.", "check_against_measurements": {"summary": "This method failed its check, against internal photoemission from one group on 12 channels and photoemission from seven groups on silicon. Between channels, a change in the insulator's conduction edge over the channel's valence edge was 0.68 eV off (root mean square), where 0.5 was allowed and predicting no change gives 0.70. A change of insulator was 0.69 eV off for electrons, against 0.64, and 0.87 for holes, against 0.92. Without silica, both were about twice as far off as predicting no change. Against internal photoemission, the conduction edges of insulators other than silica lay 0.5 eV too low on silicon, on average, and 0.5 eV too high on germanium. Barriers for holes were 0.7 eV too high on average, and Al₂O₃'s and HfO₂'s on silicon 0.9 to 2.3 eV too high. Nine of the alloy channels weren't compared, SiGe among them. The channel's gap, which the barrier for electrons subtracts, is unchecked, as are the density, the permittivity and the bonds.", "properties": {}}, "caveats": ["The potential feels no long-range field, and it sets where the ions near the interface end up, and so the interface's dipole. Melting eight pairs again in r²SCAN moved their mean barriers by up to 0.7 eV, and the standard errors leave that out.", "A stack has a gap if r²SCAN gives it over 0.3 eV at its one k-point. The others are averaged in, and the mean is unsound if they are the majority.", "By our own rule, a cell is partly crystallised if its cations' strongest Bragg peak is over half a perfect crystal's. Glassy ones have 0.15 to 0.4 of it, and some lie between.", "The hybrid's gaps of these glasses can miss those of real films by about 2 eV either way. Silica's is 9.9 eV against a measured 8.9 (Afanas'ev and Stesmans, 2000)."], "this_stack": {"electron_barrier_ev": null, "hole_barrier_ev": null, "r2scan_gap_at_one_k_point_ev": 0.082}, "mean_of_all_stacks": {"electron_barrier_ev": null, "hole_barrier_ev": null, "percent_with_a_gap": 10.0}, "partly_crystallised": false, "strongest_bragg_peak_of_the_cations": 0.129, "mean_atom_of_the_channel_faces": {"bonds_to_insulator_anions": 2.0, "bonds_to_insulator_cations": 0.062, "bonds_along_the_face": 0.0, "share_with_under_four_bonds": 0.062}, "largest_force_left_ev_angstrom": 0.171, "quench_ps": 14.7, "structure_from_learned_potential": {"lattice_angstrom": [[11.782, 0.0, 0.0], [0.0, 11.782, 0.0], [0.0, 0.0, 34.545]], "sites_fractional": [["Ga", 0.0149, 0.0808, 0.4408], ["In", 0.2427, 0.2545, 0.4165], ["Ga", 0.9695, 0.4986, 0.4211], ["In", 0.2616, 0.7788, 0.4151], ["Ga", 0.4586, 0.9879, 0.435], ["In", 0.7923, 0.2676, 0.4221], ["Ga", 0.4583, 0.4751, 0.4094], ["In", 0.7393, 0.7347, 0.4264], ["As", 0.0834, 0.3701, 0.382], ["As", 0.3877, 0.1165, 0.3837], ["As", 0.0941, 0.8832, 0.3856], ["As", 0.3815, 0.6359, 0.3758], ["As", 0.6172, 0.3635, 0.3846], ["As", 0.8903, 0.1094, 0.3822], ["As", 0.6057, 0.8752, 0.3893], ["As", 0.8817, 0.6381, 0.3797], ["Ga", 0.9906, 0.242, 0.3385], ["In", 0.2446, 0.9937, 0.3427], ["Ga", 0.007, 0.7541, 0.3392], ["In", 0.244, 0.4851, 0.3454], ["Ga", 0.4994, 0.2425, 0.3413], ["In", 0.7404, 0.9879, 0.3426], ["Ga", 0.5072, 0.7597, 0.3402], ["In", 0.7479, 0.4995, 0.3414], ["As", 0.1151, 0.125, 0.2984], ["As", 0.385, 0.375, 0.2984], ["As", 0.1151, 0.625, 0.2984], ["As", 0.385, 0.875, 0.2984], ["As", 0.6151, 0.125, 0.2984], ["As", 0.885, 0.375, 0.2984], ["As", 0.6151, 0.625, 0.2984], ["As", 0.885, 0.875, 0.2984], ["Ga", 0.0, 0.0, 0.2558], ["In", 0.25, 0.25, 0.2558], ["Ga", 0.0, 0.5, 0.2558], ["In", 0.25, 0.75, 0.2558], ["Ga", 0.5, 0.0, 0.2558], ["In", 0.75, 0.25, 0.2558], ["Ga", 0.5, 0.5, 0.2558], ["In", 0.75, 0.75, 0.2558], ["As", 0.1151, 0.375, 0.2132], ["As", 0.385, 0.125, 0.2132], ["As", 0.1151, 0.875, 0.2132], ["As", 0.385, 0.625, 0.2132], ["As", 0.6151, 0.375, 0.2132], ["As", 0.885, 0.125, 0.2132], ["As", 0.6151, 0.875, 0.2132], ["As", 0.885, 0.625, 0.2132], ["Ga", 0.0, 0.25, 0.1705], ["In", 0.25, 0.0, 0.1705], ["Ga", 0.0, 0.75, 0.1705], ["In", 0.25, 0.5, 0.1705], ["Ga", 0.5, 0.25, 0.1705], ["In", 0.75, 0.0, 0.1705], ["Ga", 0.5, 0.75, 0.1705], ["In", 0.75, 0.5, 0.1705], ["As", 0.1151, 0.125, 0.1279], ["As", 0.385, 0.375, 0.1279], ["As", 0.1151, 0.625, 0.1279], ["As", 0.385, 0.875, 0.1279], ["As", 0.6151, 0.125, 0.1279], ["As", 0.885, 0.375, 0.1279], ["As", 0.6151, 0.625, 0.1279], ["As", 0.885, 0.875, 0.1279], ["Ga", 0.9996, 0.0034, 0.0841], ["In", 0.2509, 0.2515, 0.0825], ["Ga", 0.9988, 0.4966, 0.0815], ["In", 0.2475, 0.7545, 0.0856], ["Ga", 0.5019, 0.9991, 0.0884], ["In", 0.7558, 0.2533, 0.083], ["Ga", 0.5056, 0.4912, 0.0857], ["In", 0.7598, 0.7433, 0.0842], ["As", 0.1458, 0.4097, 0.0403], ["As", 0.3842, 0.1039, 0.0448], ["As", 0.1187, 0.879, 0.0407], ["As", 0.3961, 0.6313, 0.0471], ["As", 0.6202, 0.382, 0.0383], ["As", 0.91, 0.1453, 0.0406], ["As", 0.6414, 0.9023, 0.0477], ["As", 0.8753, 0.6173, 0.035], ["Ga", 0.0688, 0.2665, 0.9986], ["In", 0.2343, 0.0127, 0.9925], ["Ga", 0.0147, 0.7387, 0.9987], ["In", 0.2759, 0.5904, 0.9858], ["Ga", 0.5044, 0.2311, 0.0078], ["In", 0.748, 0.0483, 0.0004], ["Ga", 0.5229, 0.7681, 0.017], ["In", 0.7083, 0.5346, 0.985], ["O", 0.3373, 0.7857, 0.8825], ["O", 0.597, 0.6751, 0.9758], ["O", 0.7964, 0.601, 0.6978], ["Ge", 0.3887, 0.3435, 0.6763], ["B", 0.5732, 0.1687, 0.8694], ["O", 0.7739, 0.8318, 0.4728], ["O", 0.8865, 0.7985, 0.8697], ["O", 0.1452, 0.1979, 0.8167], ["B", 0.1346, 0.5747, 0.4808], ["O", 0.4625, 0.2311, 0.5551], ["B", 0.185, 0.6306, 0.8371], ["N", 0.1559, 0.0906, 0.8959], ["O", 0.9832, 0.309, 0.8396], ["O", 0.8732, 0.236, 0.7171], ["B", 0.0313, 0.8668, 0.7445], ["Ge", 0.7643, 0.3352, 0.7135], ["B", 0.3189, 0.68, 0.7836], ["B", 0.1672, 0.8656, 0.5598], ["B", 0.559, 0.9727, 0.5868], ["B", 0.9302, 0.9454, 0.9592], ["B", 0.6486, 0.4691, 0.5274], ["B", 0.4581, 0.674, 0.6165], ["B", 0.4952, 0.9592, 0.5153], ["O", 0.3862, 0.2956, 0.6278], ["B", 0.8718, 0.2732, 0.8442], ["O", 0.4464, 0.8009, 0.9717], ["O", 0.7546, 0.2615, 0.9417], ["B", 0.2818, 0.5375, 0.7378], ["B", 0.1646, 0.4224, 0.6986], ["Ge", 0.7892, 0.3789, 0.9113], ["Ge", 0.0314, 0.1303, 0.9238], ["B", 0.5573, 0.2036, 0.7129], ["B", 0.9044, 0.7201, 0.7696], ["O", 0.3339, 0.3933, 0.3974], ["O", 0.0702, 0.1815, 0.5874], ["Ge", 0.2748, 0.833, 0.8394], ["O", 0.2448, 0.7915, 0.5466], ["Ge", 0.6222, 0.0284, 0.661], ["B", 0.2462, 0.6881, 0.5257], ["O", 0.2172, 0.2011, 0.9852], ["N", 0.1444, 0.7502, 0.8367], ["O", 0.518, 0.4861, 0.752], ["O", 0.9598, 0.054, 0.6554], ["O", 0.6762, 0.168, 0.5585], ["B", 0.2051, 0.0105, 0.6136], ["B", 0.3373, 0.2591, 0.8928], ["O", 0.1156, 0.4489, 0.9334], ["B", 0.2131, 0.1128, 0.4836], ["N", 0.3808, 0.8558, 0.449], ["N", 0.915, 0.8224, 0.7459], ["B", 0.9203, 0.095, 0.8513], ["O", 0.4358, 0.5043, 0.4661], ["O", 0.3754, 0.3385, 0.8673], ["B", 0.1864, 0.1944, 0.5869], ["B", 0.5641, 0.0151, 0.8227], ["B", 0.7519, 0.4929, 0.4655], ["O", 0.6096, 0.0602, 0.7897], ["B", 0.5239, 0.5181, 0.7141], ["O", 0.8944, 0.5203, 0.5651], ["O", 0.2384, 0.5234, 0.4702], ["O", 0.2988, 0.1897, 0.4942], ["O", 0.1952, 0.5279, 0.7119], ["N", 0.4935, 0.0475, 0.4861], ["O", 0.2304, 0.3008, 0.5822], ["O", 0.1942, 0.0257, 0.6527], ["Ge", 0.1398, 0.0711, 0.8446], ["B", 0.8062, 0.5616, 0.7356], ["O", 0.9993, 0.027, 0.8336], ["B", 0.8052, 0.4675, 0.5776], ["Ge", 0.4431, 0.1819, 0.507], ["B", 0.3604, 0.6988, 0.9077], ["O", 0.2753, 0.2887, 0.9249], ["O", 0.0041, 0.2171, 0.524], ["B", 0.6354, 0.6138, 0.5807], ["O", 0.4756, 0.6808, 0.9175], ["B", 0.8553, 0.0289, 0.67], ["B", 0.0554, 0.2697, 0.8105], ["O", 0.9327, 0.2176, 0.4595], ["O", 0.2492, 0.9786, 0.8317], ["O", 0.0988, 0.1501, 0.7155], ["O", 0.4486, 0.3846, 0.8055], ["O", 0.2625, 0.6051, 0.8082], ["O", 0.0057, 0.665, 0.9096], ["Ge", 0.563, 0.1915, 0.5906], ["B", 0.9477, 0.735, 0.8884], ["B", 0.8241, 0.8938, 0.732], ["B", 0.4505, 0.865, 0.7891], ["N", 0.3612, 0.7858, 0.798], ["Ge", 0.1346, 0.5872, 0.9137], ["O", 0.6152, 0.1545, 0.9744], ["O", 0.181, 0.0295, 0.5091], ["B", 0.5083, 0.7195, 0.9523], ["O", 0.5358, 0.4618, 0.5232], ["B", 0.2984, 0.261, 0.9628], ["O", 0.4809, 0.3105, 0.48], ["B", 0.5935, 0.7852, 0.6556], ["O", 0.7637, 0.0584, 0.6479], ["B", 0.4301, 0.4355, 0.7716], ["O", 0.1119, 0.6407, 0.9762], ["B", 0.3136, 0.3538, 0.6027], ["O", 0.8486, 0.1645, 0.83], ["O", 0.49, 0.7576, 0.6408], ["O", 0.8711, 0.7065, 0.5156], ["Ge", 0.0806, 0.0347, 0.6842], ["O", 0.5966, 0.6035, 0.7051], ["O", 0.0535, 0.389, 0.7001], ["O", 0.6278, 0.88, 0.5918], ["O", 0.0698, 0.8919, 0.5382], ["O", 0.1796, 0.9114, 0.5961], ["O", 0.1359, 0.6634, 0.5061], ["B", 0.0215, 0.3814, 0.9314], ["O", 0.3271, 0.643, 0.7459], ["O", 0.5397, 0.2461, 0.8419], ["B", 0.4825, 0.42, 0.4906], ["O", 0.3251, 0.4678, 0.602], ["O", 0.7585, 0.865, 0.5392], ["B", 0.3102, 0.5715, 0.5849], ["O", 0.2416, 0.3492, 0.6827], ["N", 0.5914, 0.0851, 0.7083], ["O", 0.7899, 0.3355, 0.8626], ["O", 0.9433, 0.8339, 0.966], ["O", 0.7028, 0.4862, 0.9282], ["O", 0.6302, 0.2853, 0.7259], ["O", 0.4626, 0.4712, 0.6838], ["O", 0.0784, 0.9146, 0.7127], ["B", 0.9839, 0.1879, 0.5623], ["N", 0.3443, 0.6879, 0.4929], ["O", 0.5374, 0.6009, 0.5985], ["O", 0.037, 0.5393, 0.4653], ["O", 0.6859, 0.5088, 0.5644], ["O", 0.7912, 0.3743, 0.5994], ["B", 0.0728, 0.7714, 0.804], ["N", 0.2801, 0.625, 0.926], ["O", 0.5077, 0.9965, 0.5528], ["O", 0.8454, 0.9758, 0.7049], ["O", 0.3518, 0.1445, 0.8863], ["O", 0.7953, 0.4486, 0.7437], ["Ge", 0.962, 0.6676, 0.5551], ["O", 0.9257, 0.4321, 0.9178], ["O", 0.7287, 0.4403, 0.5014], ["O", 0.4933, 0.9224, 0.821], ["O", 0.8273, 0.9927, 0.9526], ["O", 0.0287, 0.0185, 0.959], ["B", 0.4542, 0.3226, 0.8386], ["O", 0.0341, 0.3116, 0.7743], ["N", 0.1638, 0.1263, 0.4467], ["O", 0.8754, 0.1619, 0.5737], ["O", 0.3492, 0.662, 0.607], ["O", 0.6185, 0.2889, 0.6249], ["O", 0.8339, 0.434, 0.4437], ["Ge", 0.6034, 0.9803, 0.7467], ["O", 0.1555, 0.5524, 0.8631], ["O", 0.2508, 0.1009, 0.5929], ["Ge", 0.0167, 0.2676, 0.7269], ["B", 0.4031, 0.7963, 0.4838], ["O", 0.4487, 0.2317, 0.7023], ["O", 0.0995, 0.8515, 0.7764], ["O", 0.7006, 0.7026, 0.5724], ["O", 0.7552, 0.3786, 0.6651], ["O", 0.4878, 0.8865, 0.7524], ["O", 0.3995, 0.2966, 0.9765], ["B", 0.2739, 0.0816, 0.9092], ["O", 0.2657, 0.5859, 0.5499], ["O", 0.4781, 0.8447, 0.5106], ["O", 0.7189, 0.8855, 0.7481], ["B", 0.8055, 0.8, 0.5081], ["O", 0.3242, 0.4398, 0.7543], ["B", 0.6541, 0.2048, 0.9398], ["O", 0.9852, 0.6981, 0.797], ["B", 0.7856, 0.176, 0.5491], ["B", 0.0799, 0.9675, 0.508], ["B", 0.9156, 0.2134, 0.4984], ["O", 0.6847, 0.711, 0.6559], ["B", 0.7199, 0.3439, 0.6299], ["O", 0.5911, 0.2011, 0.907], ["B", 0.3389, 0.5779, 0.4772], ["O", 0.9968, 0.9808, 0.4813], ["O", 0.806, 0.2012, 0.5105], ["B", 0.6952, 0.819, 0.5672], ["N", 0.543, 0.0578, 0.6167], ["O", 0.6075, 0.8862, 0.6734], ["B", 0.6928, 0.6365, 0.686], ["O", 0.5887, 0.0594, 0.8583], ["N", 0.0187, 0.2662, 0.9473], ["O", 0.6927, 0.5822, 0.454], ["O", 0.8267, 0.6352, 0.7645], ["O", 0.9194, 0.1172, 0.8904], ["O", 0.3095, 0.0238, 0.9401]]}, "structure_after_r2scan": {"lattice_angstrom": [[11.782, 0.0, 0.0], [0.0, 11.782, 0.0], [0.0, 0.0, 34.545]], "sites_fractional": [["Ga", 0.0152, 0.0827, 0.4435], ["In", 0.2415, 0.2631, 0.4202], ["Ga", 0.9654, 0.5039, 0.421], ["In", 0.2629, 0.7744, 0.4175], ["Ga", 0.46, 0.9968, 0.4352], ["In", 0.7921, 0.2674, 0.4275], ["Ga", 0.4619, 0.4744, 0.408], ["In", 0.7474, 0.7464, 0.4279], ["As", 0.0823, 0.3752, 0.3829], ["As", 0.3866, 0.12, 0.3836], ["As", 0.0955, 0.88, 0.3875], ["As", 0.3827, 0.6361, 0.3755], ["As", 0.6214, 0.3618, 0.3857], ["As", 0.8895, 0.1131, 0.3848], ["As", 0.6069, 0.8778, 0.3887], ["As", 0.8797, 0.6425, 0.379], ["Ga", 0.9907, 0.2432, 0.34], ["In", 0.2433, 0.993, 0.3441], ["Ga", 0.0084, 0.7564, 0.3395], ["In", 0.2433, 0.4863, 0.3455], ["Ga", 0.4989, 0.2451, 0.3418], ["In", 0.7426, 0.9912, 0.3432], ["Ga", 0.5081, 0.7612, 0.3403], ["In", 0.7478, 0.4996, 0.342], ["As", 0.1151, 0.125, 0.2984], ["As", 0.385, 0.375, 0.2984], ["As", 0.1151, 0.625, 0.2984], ["As", 0.385, 0.875, 0.2984], ["As", 0.6151, 0.125, 0.2984], ["As", 0.885, 0.375, 0.2984], ["As", 0.6151, 0.625, 0.2984], ["As", 0.885, 0.875, 0.2984], ["Ga", 0.0, 0.0, 0.2558], ["In", 0.25, 0.25, 0.2558], ["Ga", 0.0, 0.5, 0.2558], ["In", 0.25, 0.75, 0.2558], ["Ga", 0.5, 0.0, 0.2558], ["In", 0.75, 0.25, 0.2558], ["Ga", 0.5, 0.5, 0.2558], ["In", 0.75, 0.75, 0.2558], ["As", 0.1151, 0.375, 0.2132], ["As", 0.385, 0.125, 0.2132], ["As", 0.1151, 0.875, 0.2132], ["As", 0.385, 0.625, 0.2132], ["As", 0.6151, 0.375, 0.2132], ["As", 0.885, 0.125, 0.2132], ["As", 0.6151, 0.875, 0.2132], ["As", 0.885, 0.625, 0.2132], ["Ga", 0.0, 0.25, 0.1705], ["In", 0.25, 0.0, 0.1705], ["Ga", 0.0, 0.75, 0.1705], ["In", 0.25, 0.5, 0.1705], ["Ga", 0.5, 0.25, 0.1705], ["In", 0.75, 0.0, 0.1705], ["Ga", 0.5, 0.75, 0.1705], ["In", 0.75, 0.5, 0.1705], ["As", 0.1151, 0.125, 0.1279], ["As", 0.385, 0.375, 0.1279], ["As", 0.1151, 0.625, 0.1279], ["As", 0.385, 0.875, 0.1279], ["As", 0.6151, 0.125, 0.1279], ["As", 0.885, 0.375, 0.1279], ["As", 0.6151, 0.625, 0.1279], ["As", 0.885, 0.875, 0.1279], ["Ga", 0.9924, 0.0096, 0.0863], ["In", 0.2504, 0.252, 0.0832], ["Ga", 0.9946, 0.5015, 0.0826], ["In", 0.2448, 0.7529, 0.0833], ["Ga", 0.5031, 0.9961, 0.0892], ["In", 0.75, 0.2576, 0.0833], ["Ga", 0.5011, 0.4963, 0.0855], ["In", 0.7569, 0.7437, 0.0845], ["As", 0.1351, 0.4029, 0.0414], ["As", 0.381, 0.1003, 0.0472], ["As", 0.109, 0.8887, 0.0452], ["As", 0.3875, 0.623, 0.0451], ["As", 0.6118, 0.381, 0.0382], ["As", 0.8951, 0.1401, 0.0412], ["As", 0.6336, 0.8959, 0.0472], ["As", 0.8625, 0.6076, 0.0372], ["Ga", 0.0493, 0.2537, 0.0038], ["In", 0.2311, 0.0075, 0.997], ["Ga", 0.9977, 0.7443, 0.0089], ["In", 0.2453, 0.5533, 0.9893], ["Ga", 0.491, 0.232, 0.0094], ["In", 0.7265, 0.0468, 0.0], ["Ga", 0.5136, 0.7622, 0.0162], ["In", 0.6958, 0.5281, 0.9835], ["O", 0.3106, 0.7603, 0.885], ["O", 0.5829, 0.6662, 0.9751], ["O", 0.7634, 0.6084, 0.6955], ["Ge", 0.3781, 0.3326, 0.6777], ["B", 0.5368, 0.1592, 0.8699], ["O", 0.7749, 0.862, 0.4699], ["O", 0.9221, 0.8369, 0.8936], ["O", 0.1088, 0.171, 0.8172], ["B", 0.1306, 0.5797, 0.4793], ["O", 0.4459, 0.2326, 0.5565], ["B", 0.1494, 0.6082, 0.8376], ["N", 0.1238, 0.0832, 0.8996], ["O", 0.9366, 0.281, 0.8305], ["O", 0.8652, 0.2237, 0.713], ["B", 0.999, 0.859, 0.7536], ["Ge", 0.7617, 0.3248, 0.7027], ["B", 0.283, 0.6672, 0.7843], ["B", 0.1864, 0.8644, 0.5598], ["B", 0.56, 0.9845, 0.5859], ["B", 0.9, 0.9303, 0.9627], ["B", 0.6368, 0.4816, 0.5242], ["B", 0.4477, 0.6977, 0.6022], ["B", 0.4903, 0.9618, 0.5156], ["O", 0.3898, 0.2906, 0.6287], ["B", 0.829, 0.2481, 0.8411], ["O", 0.4374, 0.7976, 0.9712], ["O", 0.7298, 0.2531, 0.9396], ["B", 0.2584, 0.5276, 0.7359], ["B", 0.1522, 0.4127, 0.6946], ["Ge", 0.7739, 0.363, 0.9072], ["Ge", 0.9993, 0.115, 0.9284], ["B", 0.5429, 0.1914, 0.7103], ["B", 0.8721, 0.7069, 0.7733], ["O", 0.3388, 0.3895, 0.3973], ["O", 0.0456, 0.1853, 0.5957], ["Ge", 0.2408, 0.8113, 0.8435], ["O", 0.2575, 0.7844, 0.5462], ["Ge", 0.6085, 0.021, 0.6616], ["B", 0.2526, 0.6859, 0.5232], ["O", 0.2012, 0.1938, 0.9921], ["N", 0.1097, 0.726, 0.843], ["O", 0.4906, 0.4567, 0.7571], ["O", 0.944, 0.0258, 0.6599], ["O", 0.6584, 0.174, 0.555], ["B", 0.1973, 0.9941, 0.6212], ["B", 0.3086, 0.2542, 0.8978], ["O", 0.0808, 0.4414, 0.9417], ["B", 0.2144, 0.1211, 0.4842], ["N", 0.3842, 0.8638, 0.4469], ["N", 0.8849, 0.8113, 0.7509], ["B", 0.8829, 0.0775, 0.8567], ["O", 0.4302, 0.5039, 0.4647], ["O", 0.3498, 0.3368, 0.8743], ["B", 0.1617, 0.1952, 0.5993], ["B", 0.5256, 0.0025, 0.8237], ["B", 0.7513, 0.4998, 0.4661], ["O", 0.5782, 0.0424, 0.7911], ["B", 0.5037, 0.4991, 0.7204], ["O", 0.8936, 0.5412, 0.5543], ["O", 0.2324, 0.5297, 0.4661], ["O", 0.2977, 0.2029, 0.4926], ["O", 0.181, 0.52, 0.7068], ["N", 0.4892, 0.0526, 0.4873], ["O", 0.2132, 0.2967, 0.5915], ["O", 0.1707, 0.9631, 0.6583], ["Ge", 0.1029, 0.0525, 0.849], ["B", 0.7851, 0.554, 0.7307], ["O", 0.962, 0.009, 0.8393], ["B", 0.8033, 0.4936, 0.5677], ["Ge", 0.4405, 0.1877, 0.5074], ["B", 0.3294, 0.6751, 0.9114], ["O", 0.2497, 0.2805, 0.9311], ["O", 0.9962, 0.2127, 0.5299], ["B", 0.6386, 0.6517, 0.5697], ["O", 0.4431, 0.6552, 0.9221], ["B", 0.8377, 0.0156, 0.675], ["B", 0.0234, 0.2441, 0.8068], ["O", 0.9378, 0.2215, 0.4635], ["O", 0.2131, 0.957, 0.8394], ["O", 0.0954, 0.1429, 0.7101], ["O", 0.3909, 0.3713, 0.8092], ["O", 0.2223, 0.5902, 0.8072], ["O", 0.9888, 0.6466, 0.9185], ["Ge", 0.5534, 0.2009, 0.5909], ["B", 0.9571, 0.7445, 0.9046], ["B", 0.7947, 0.8812, 0.7353], ["B", 0.4117, 0.8524, 0.7904], ["N", 0.323, 0.7719, 0.8], ["Ge", 0.1114, 0.5591, 0.9115], ["O", 0.5931, 0.1515, 0.9745], ["O", 0.1883, 0.0404, 0.5114], ["B", 0.4882, 0.7074, 0.953], ["O", 0.5245, 0.4676, 0.5233], ["B", 0.2775, 0.256, 0.9686], ["O", 0.4835, 0.313, 0.4802], ["B", 0.5611, 0.783, 0.6509], ["O", 0.7512, 0.0538, 0.6523], ["B", 0.3933, 0.417, 0.7739], ["O", 0.1242, 0.6659, 0.0025], ["B", 0.3137, 0.3438, 0.6027], ["O", 0.8016, 0.1347, 0.8351], ["O", 0.4738, 0.7885, 0.6252], ["O", 0.8864, 0.7393, 0.5095], ["Ge", 0.065, 0.0125, 0.6886], ["O", 0.5784, 0.5861, 0.7167], ["O", 0.0418, 0.3781, 0.6971], ["O", 0.6471, 0.9089, 0.5897], ["O", 0.0876, 0.8944, 0.5398], ["O", 0.2112, 0.9117, 0.5945], ["O", 0.1372, 0.6635, 0.5067], ["B", 0.9992, 0.3594, 0.9334], ["O", 0.3002, 0.6317, 0.747], ["O", 0.4998, 0.2365, 0.8428], ["B", 0.477, 0.4226, 0.4902], ["O", 0.3395, 0.4509, 0.5925], ["O", 0.7757, 0.8936, 0.5369], ["B", 0.3204, 0.5581, 0.5791], ["O", 0.2304, 0.339, 0.6797], ["N", 0.5687, 0.0699, 0.7095], ["O", 0.7537, 0.3207, 0.8591], ["O", 0.908, 0.8226, 0.9763], ["O", 0.7084, 0.481, 0.9269], ["O", 0.6237, 0.2748, 0.7098], ["O", 0.4494, 0.4602, 0.6875], ["O", 0.0549, 0.9166, 0.7259], ["B", 0.9659, 0.1913, 0.5679], ["N", 0.341, 0.6936, 0.487], ["O", 0.5278, 0.6538, 0.5762], ["O", 0.0298, 0.5489, 0.4654], ["O", 0.6839, 0.5438, 0.5558], ["O", 0.782, 0.3999, 0.5887], ["B", 0.031, 0.7559, 0.8128], ["N", 0.2457, 0.6043, 0.9298], ["O", 0.4965, 0.9948, 0.5538], ["O", 0.8194, 0.9686, 0.7106], ["O", 0.3173, 0.1417, 0.8884], ["O", 0.7822, 0.4384, 0.7341], ["Ge", 0.9699, 0.6886, 0.5496], ["O", 0.92, 0.3898, 0.9068], ["O", 0.7112, 0.4379, 0.4984], ["O", 0.4509, 0.9128, 0.8222], ["O", 0.7975, 0.9771, 0.9535], ["O", 0.9969, 0.0021, 0.9627], ["B", 0.4154, 0.3146, 0.8422], ["O", 0.0271, 0.2934, 0.7708], ["N", 0.164, 0.1297, 0.4475], ["O", 0.8532, 0.1728, 0.5768], ["O", 0.348, 0.645, 0.6047], ["O", 0.6206, 0.306, 0.619], ["O", 0.831, 0.4396, 0.4442], ["Ge", 0.5711, 0.9635, 0.7479], ["O", 0.1226, 0.5224, 0.8621], ["O", 0.2216, 0.1053, 0.6122], ["Ge", 0.0084, 0.2554, 0.7231], ["B", 0.4054, 0.8016, 0.4809], ["O", 0.431, 0.2224, 0.7062], ["O", 0.0617, 0.8373, 0.7864], ["O", 0.7196, 0.7307, 0.5718], ["O", 0.7775, 0.3736, 0.6552], ["O", 0.4535, 0.8707, 0.7538], ["O", 0.3771, 0.2987, 0.9819], ["B", 0.2425, 0.0766, 0.9118], ["O", 0.2826, 0.5795, 0.5435], ["O", 0.4776, 0.8471, 0.509], ["O", 0.6862, 0.8675, 0.7485], ["B", 0.8174, 0.831, 0.5044], ["O", 0.2938, 0.4283, 0.7529], ["B", 0.6283, 0.1979, 0.9386], ["O", 0.9373, 0.6904, 0.8059], ["B", 0.7704, 0.1821, 0.5489], ["B", 0.09, 0.974, 0.5107], ["B", 0.9143, 0.213, 0.5019], ["O", 0.6142, 0.6806, 0.6565], ["B", 0.7248, 0.357, 0.6208], ["O", 0.561, 0.192, 0.9071], ["B", 0.3355, 0.5807, 0.4731], ["O", 0.0029, 0.9857, 0.4854], ["O", 0.8014, 0.2028, 0.5109], ["B", 0.7143, 0.8478, 0.5655], ["N", 0.5382, 0.066, 0.6169], ["O", 0.5973, 0.8748, 0.6709], ["B", 0.6514, 0.6268, 0.689], ["O", 0.5479, 0.0492, 0.8592], ["N", 0.9956, 0.2518, 0.9532], ["O", 0.7042, 0.5996, 0.4587], ["O", 0.8097, 0.6144, 0.7629], ["O", 0.8886, 0.114, 0.8943], ["O", 0.2843, 0.0211, 0.9422]]}, "definitions": "The barrier for holes is the channel's valence edge less the insulator's, and that for electrons is the insulator's conduction edge less the channel's. By our own rule, the glass's valence edge passes over one filled level for every 20 anions, which in oxides usually puts it 0.2 to 0.7 eV under the highest, and with nitrogen can put it further. Its conduction edge passes over up to as many empty levels that are spread over fewer than ten atoms.", "notes_on_the_results": {"why_null": "Most of this design's stacks have no gap, so charge can cross their interfaces and pin the line-up. The mean barriers are left null, as are those of each stack with no gap."}, "run_times": ["r²SCAN and HSE06 on the channel's crystal in our DFT code (8 atoms): 279 s on 16 vCPUs (AMD EPYC).", "melt, quench and vibrations of the glass with PET-MAD, 6 runs (126 atoms): 2,555 to 2,864 s each on 4 vCPUs (AMD EPYC).", "r²SCAN relaxation of the glass in our DFT code, 6 runs (126 atoms): 350 to 715 s each on 16 vCPUs (AMD EPYC, Intel Xeon).", "levels of the glass in our DFT code, once with HSE06 and twice with dielectric-dependent PBE0, 6 runs (126 atoms): 288 to 702 s each on 16 vCPUs (AMD EPYC, Intel Xeon).", "melt and quench of the insulator on the channel with PET-MAD, 10 runs (276 atoms): 742 to 2,547 s each on 16 vCPUs (AMD EPYC, Intel Xeon).", "r²SCAN relaxation of the stack in our DFT code, 10 runs (276 atoms): 318 to 1,086 s each on 16 vCPUs (AMD EPYC, Intel Xeon)."]}